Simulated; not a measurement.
{"formula": "Sr2Pd4Zn3Al", "space_group": "P-4m2", "property": "optical response and colour of a metal", "method": {"name": "r²SCAN", "program": "dft", "known_error": "In our tests on 21 metals, its reflectance near 633 nm missed the measured one by 4 percentage points in the median, but by 19 to 28 in copper, TiN and AuAl₂, and in an earlier test by 38 in VN."}, "notes": ["The spectrum is that of independent particles, without local fields or spin–orbit coupling. The free electrons' damping isn't calculated, but taken as 0.1 eV. The transitions between bands are smeared by 0.1 eV, and their lifetimes, which would smooth peaks and dips, are left out.", "A reflectance is a flat surface's at normal incidence, and the colour is that of its mirror reflection in daylight. They and ε are means over polarisations. The film is free-standing and has that mean ε, and the sunlight is AM1.5G. The sphere is far smaller than the wavelength, and a value for a range is a mean over photon energy.", "The lowest plasmon is taken as the first energy at which ε₁ rises through zero with an ε₂ under 2, or under 5 if that zero is sharp. The strongest peak of energy loss can lie far higher. Over 8 eV ε₁ often grazes zero, so the plasmon can be many eV wide, and another zero could have counted. Its energy hasn't been tested against measurement."], "structure": {"cell": {"a": 4.324, "c": 10.516}, "sites": [["Sr", "2g", 0, 0.5, 0.2414], ["Pd", "1a", 0, 0, 0], ["Pd", "1b", 0.5, 0.5, 0], ["Pd", "2g", 0, 0.5, 0.627], ["Zn", "1c", 0.5, 0.5, 0.5], ["Zn", "2g", 0, 0.5, 0.8716], ["Al", "1d", 0, 0, 0.5]], "relaxed_in": "r²SCAN", "starting_structure": "a calculated one from the Alexandria database"}, "values": {"unscreened_plasma_energy_of_free_electrons_eV": 4.49, "least_unscreened_plasma_energy_over_polarisations_eV": 3.72, "polarisation_of_plasmon_and_onset": "across c", "lowest_plasmon_eV": 10.33, "interband_onset_eV": null, "reflectance_percent": {"450 nm": 54, "550 nm": 68, "633 nm": 69, "650 nm": 69}, "permittivity_at_633_nm": {"ε1": -12, "ε2": 13}, "interband_ε2": {"0.5 eV": 83, "0.75 eV": 57, "1 eV": 41, "1.25 eV": 26, "1.5 eV": 20, "2 eV": 12, "3 eV": 6.2, "5 eV": 3.8}, "plasmonic_quality_−ε1/ε2_at_633_nm": 0.89, "colour_CIELAB": {"L*": 86, "a*": -3, "b*": 11, "C*": 11}, "sunlight_absorbed_by_an_opaque_piece_percent": 30, "daylight_through_a_10_nm_film_percent": 36, "width_of_hyperbolic_range_eV": 0.0, "absorption_of_a_small_sphere_in_water_um2_per_um3": {"400 to 700 nm": 30, "700 to 1350 nm": 4.5}, "mean_interband_ε2_from_800_to_2500_nm": 43}, "ground_state": {"method": "r²SCAN", "program": "dft", "energy_above_hull_meV_per_atom": 31, "magnetic_order": "none"}, "notes_on_the_results": {"notes": ["The free electrons' plasma energy is 4.49 eV (4.8 across c and 3.7 along c). The plasmon is given for light polarised across c, where the crystal conducts best. That polarisation's ε₁ first rises through zero at 6.36 eV, but with an ε₂ of 2.3 that is too damped to count as a plasmon. With such a loss a zero counts only if its width is under a fifth of its energy, and this one's width is 2.79 eV. The lowest zero that is sharp, or has little loss, is the plasmon at 10.33 eV.", "For light polarised across c, the ε₂ of the transitions between bands is already over 1 at 0.3 eV, the lowest energy that is looked at, so no onset is given. A clear window, in which it stays under 1 just above the plasmon, is looked for only where the plasmon lies under 5 eV.", "At 633 nm, by axis, ε is −9.9 + 14i across c and −15 + 11i along c. Depending on the polarisation, it reflects 65% across c and 76% along c, a contrast of 11 points.", "The absorption of a small sphere of it in water has no strong, clear peak between 0.5 and 5 eV, but rises to 100 μm² per μm³ by 5 eV. The sphere's plasmon needs ε₁ near −3.5 and a small ε₂.", "From 6.37 eV to 6.98 eV, ε₁ is negative for one polarisation and positive for another, and that is the widest of several such stretches. But to count as hyperbolic it has to be larger in size than ε₂ in both, and no such range is 0.05 eV wide. Within that stretch it comes nearest at 6.68 eV, where ε is 0.42 + 2.3i across c and −0.38 + 2.2i along c."]}, "run_times": {"this_property": ["r²SCAN single point with independent-particle optics (10 atoms, 294 k-points, 147-point k-mesh for the optics, 155 bands, k·p interpolation between the k-points): 2.0 min on 4 vCPUs (AMD EPYC)."]}}